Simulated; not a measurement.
{"formula": "C2H5AgN2O5", "space_group": "P2_1/c", "property": "band gap", "method": {"name": "HSE06, without phonons or spin–orbit coupling, but for the values that name the coupling", "program": "dft", "known_error": "In our tests on crystals other than halides to which it gave 4 to 6 eV, HSE06 missed 14 measured band gaps by 0.4 eV on average, nearly always too narrow, and 28 edges of absorption by as much, either way."}, "notes": ["HSE06's band edges were sought on its k-mesh, at points where the ground state's bands lie at or near their edges, and where its own levels pointed to a narrower gap. So a place that symmetry doesn't fix is usually taken from those bands, and is only rough.", "Coordinates of k are in the reciprocal axes of the conventional cell."], "values": {"band_gap_eV": 4.13, "gap_type": "indirect", "valence_top_at": "zone-boundary point k = (0.5, 0, −0.5)", "conduction_bottom_at": "Γ", "least_direct_gap_eV": 4.52, "least_direct_gap_at": "near k = (0.47, 0.08, −0.41)", "band_gap_with_spin_orbit_eV": 4.11}, "structure": {"cell": {"a": 5.503, "b": 19.049, "c": 5.261, "beta": 100.06}, "sites": [["Ag", "4e", 0.1722, 0.0168, 0.3527], ["C", "4e", 0.3403, 0.5729, 0.3658], ["C", "4e", 0.4668, 0.1142, 0.9558], ["O", "4e", 0.0244, 0.1389, 0.581], ["O", "4e", 0.1331, 0.5642, 0.4298], ["O", "4e", 0.1932, 0.7083, 0.1964], ["O", "4e", 0.208, 0.211, 0.358], ["O", "4e", 0.4093, 0.547, 0.1686], ["N", "4e", 0.0131, 0.1867, 0.4139], ["N", "4e", 0.4249, 0.6594, 0.7233], ["H", "4e", 0.339, 0.7025, 0.6302], ["H", "4e", 0.2888, 0.6347, 0.8031], ["H", "4e", 0.3406, 0.0772, 0.8421], ["H", "4e", 0.3593, 0.1467, 0.0657], ["H", "4e", 0.4401, 0.1771, 0.6273]], "relaxed_in": "r²SCAN+rVV10", "starting_structure": "a measured one from the Crystallography Open Database"}, "ground_state": {"method": "r²SCAN+rVV10", "program": "dft", "energy_above_hull_meV_per_atom": 376, "band_gap_eV": 2.86, "magnetic_order": "none"}, "notes_on_the_results": {"notes": ["The gap with spin–orbit coupling is HSE06's, less the 0.02 eV that the coupling takes from the gap in r²SCAN on this structure.", "The remaining notes are on the crystal's structure and ground state.", "Its volume ends 6% smaller than in the measured structure from which it began. The calculation leaves out thermal and zero-point expansion."]}, "run_times": {"this_property": ["HSE06 single point with band energies (60 atoms, 20 k-points, bands at 7 k-points): 40 s on 32 vCPUs (AMD EPYC).", "r²SCAN single point, 2 runs (60 atoms): 10 s (20 k-points) and 22 s (70 k-points) on 16 vCPUs (AMD EPYC).", "r²SCAN single point with band energies, 3 runs (60 atoms, 20 k-points): from 15 s (bands at 17 k-points) to 23 s (bands at 57 k-points) on 16 vCPUs (AMD EPYC), summing to 55 s.", "r²SCAN+SOC single point with band energies (60 atoms, 20 k-points, with a search for the band edges over many further k-points): 32 s on 16 vCPUs (AMD EPYC).", "Together these used 53 vCPU-minutes.", "Of these, the runs added for a study of the band edges with spin–orbit coupling (methods run: r²SCAN, r²SCAN+SOC) used 32 vCPU-minutes.", "A calculation may also rest on runs that weren't added for it."]}}